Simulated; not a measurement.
{"formula": "DyNi4Au", "space_group": "F-43m", "property": "orbital make-up of the electronic states", "method": {"name": "r²SCAN, with Löwdin's projections of the states", "program": "our DFT code", "known_error": "In our tests on 61 crystals, our DFT code and VASP agreed within 0.05 eV on a centre and 1 point on a share nine times in ten, but another choice of orbitals often changes a share by 10 to 60% of itself, and typically moves a centre by 0.1 eV, or by 0.3 for an early metal's d and 0.7 for a metal's p."}, "notes": ["Our DFT code projects the states on free atoms' orbitals, made orthogonal by Löwdin's method, and our own script averages over energy, so counts and shares are approximate.", "A shell's centre is the mean energy of the middle 80% of its filled states, over all its element's atoms, and its marks are the means around their 10% and 90% points. Its count includes its share of the bonds, so a formally empty shell has one too.", "Energies are from the Fermi level, and states are counted down to −12 eV, or −17 for Dy 5d. A shell may have gaps between its marks, so its centre is a mean and needn't be a level. Weight in a distant band can pull a mark far out, and the centre too.", "Densities of states are of both spins, and are converged to about 5%, except beside narrow peaks and in dips. Those at the Fermi level are averaged over about 0.1 eV, so beside a steep edge they take in its tail.", "The rest of the states lies in shells that aren't named, such as most elements' outer s, or in no orbital, as between the atoms. Most metals' empty p shells aren't projected on, so their neighbours' counts and shares take in part of that weight.", "The d shell of Dy is wide enough to take in part of the neighbours' states, so its weight in the filled states and at the Fermi level can be too high.", "These states are calculated without spin–orbit coupling, which would split Au 5d.", "The remaining notes are on the crystal's structure and ground state.", "Dy is calculated as trivalent, with its 4f electrons held in the core, so their moment and levels are left out. Its PAW file is pslibrary's, regenerated with an added f projector that was set by agreement with VASP.", "The ground state's values with spin–orbit coupling are our DFT code's without it, plus the changes that VASP finds in r²SCAN, since our DFT code can't add it with our PAW files that hold 4f electrons in the core."], "caution": "The crystal's structure or ground state is in some doubt; see the notes after the results.", "values": {"filled_shells": {"Dy 5d": {"electrons_per_atom": 2.6, "centre_eV": -2.78, "lower_mark_eV": -5.5, "upper_mark_eV": -0.5}, "Ni 3d": {"electrons_per_atom": 8.9, "centre_eV": -1.59, "lower_mark_eV": -3.3, "upper_mark_eV": -0.4}, "Au 5d": {"electrons_per_atom": 9.6, "centre_eV": -4.68, "lower_mark_eV": -5.5, "upper_mark_eV": -2.2}}, "states_at_the_fermi_level_per_eV_per_atom": 0.82, "mean_states_per_eV_per_atom_in_ranges_from_the_fermi_level": {"−1.5 to 0 eV": 2.18, "−0.3 to 0 eV": 1.35, "0 to 0.3 eV": 0.5, "0 to 1.5 eV": 0.46}, "shares_at_the_fermi_level_percent": {"Ni 3d": 79, "Dy 5d": 9, "Au 5d": 2, "the rest": 11}, "states_at_the_fermi_level_per_eV_per_atom_of_its_element": {"Dy 5d": 0.44, "Ni 3d": 0.97, "Au 5d": 0.084}}, "structure": {"cell": {"a": 6.908}, "sites": [["Dy", "4a", 0, 0, 0], ["Ni", "16e", 0.6241, 0.6241, 0.6241], ["Au", "4c", 0.25, 0.25, 0.25]], "relaxed_in": "r²SCAN", "starting_structure": "a calculated one from the Materials Project"}, "ground_state": {"method": "r²SCAN", "program": "our DFT code", "energy_above_hull_meV_per_atom": 22, "magnetic_order_without_4f_moments": "ferromagnetic"}, "notes_on_the_results": {"notes": ["Within 1.5 eV of the Fermi level the density of states, per eV and atom and averaged over about 0.1 eV, is highest (3.65) at −0.90 eV. It stays above half of that from −1.38 to −0.28 eV. Within 1.5 eV of the Fermi level it is lowest (0.41) at +0.40 eV.", "The remaining notes are on the crystal's structure and ground state.", "DFT often gives a metal weak moments, outside its 4f shells, that the real one lacks, so this one's may not be real."]}, "run_times": {"this_property": ["Our DFT code, r²SCAN single point with density of states (6 atoms, 9×9×9 k-mesh, 17×17×17 k-mesh for the density of states, spin-polarised): 63 s on 4 vCPUs (AMD EPYC)."]}}